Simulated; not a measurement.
{"formula": "MgAlSi", "space_group": "Pnma", "property": "Seebeck coefficient against doping and temperature", "of": {"carriers": "holes"}, "method": {"name": "Boltzmann equation at a constant relaxation time, on HSE06's bands with spin–orbit coupling, as our own script fitted them to its levels and r²SCAN's", "program": "The DFT code and BoltzTraP2 26.3.1", "known_error": "In our tests on five undoped semimetals at 300 K, it had the wrong sign in two, and missed the measured coefficients by 8 to 79 μV/K, while it gave another, Fe₂VAl, a false gap of about 1 eV. In later tests with the DFT code on ScAs and WSi₂, whose bands overlap by over 1 eV, it had the right signs, and missed their small coefficients by up to 7 μV/K. Our only test on a doped crystal whose bands overlap by over 0.1 eV in r²SCAN was Cu₃SbSe₄, which is really a semiconductor, and there it missed measured coefficients by up to 370 μV/K."}, "notes": ["Each mass is that of one parabolic band with as many holes and the same conductivity or Seebeck coefficient. Those are of the holes alone, and count the undoped crystal's own among them. The Seebeck mass is null where no such band was found.", "The values without an axis are for grains of all orientations side by side.", "While one sign of carrier conducts, the coefficient depends on how the relaxation time changes with energy, and not on its length. The second set of values has scattering in proportion to the density of states, which in doped crystals missed measurements by more, nearly always falling short, and sometimes had the wrong sign. Among undoped semimetals it had the measured sign in CoSi, NbP, NbAs, TaAs and ScAs, but on r²SCAN's bands not in Fe₂VAl.", "Doping only moves the Fermi level in the static crystal's bands, which is crude at 10²¹ per cm³. Phonon drag and polarons are left out, and whether the crystal can be so doped or so heated isn't calculated."], "caution": "Some of these results are doubtful; see the notes after them.", "values": {"seebeck_coefficient_microvolt_per_K": null}, "structure": {"cell": {"a": 6.566, "b": 3.998, "c": 8.003}, "sites": [["Mg", "4c", 0.038, 0.25, 0.1743], ["Al", "4c", 0.1392, 0.25, 0.5674], ["Si", "4c", 0.2586, 0.25, 0.8783]], "relaxed_in": "r²SCAN", "starting_structure": "a calculated one from the Materials Project"}, "ground_state": {"method": "r²SCAN", "program": "dft", "energy_above_hull_meV_per_atom": 77, "magnetic_order": "none"}, "notes_on_the_results": {"notes": ["The fit to HSE06's levels misses by more than our check allows. The interpolation misses further points by about 19 meV and puts a band edge 41 meV beyond every calculated level, which is more than our check allows. So the figures are only a guide, and aren't counted as this crystal's values.", "The bands are r²SCAN's, corrected by a fit to HSE06's own levels at 66 k-points. Near the edges the fit misses a point that is left out of it by about 41 meV, on average.", "The bands have an overlap of 2.43 eV, against an overlap of 2.16 eV in r²SCAN with spin–orbit coupling. A narrow gap or an overlap can change much with the method, and these results with it.", "Within 0.3 eV of their top, the valence bands have maxima at a point near k = (0.12, 0.14, 0.4) (8 valleys), at a point near k = (0.5, 0.13, 0.5) (2 valleys, 0.20 eV lower), at a point near k = (0.12, 0.11, 0.5) (4 valleys, 0.22 eV lower) and at a point near k = (0.5, 0.11, 0.5) (2 valleys, 0.26 eV lower). Here k is in the reciprocal axes of the conventional cell. Valleys with a barrier of under 15 meV between them count as one.", "BoltzTraP2 interpolated the bands from 784 k-points that symmetry leaves distinct, and misses further points in and around the overlap by about 19 meV.", "If the real crystal has a gap, even HSE06 may leave it too narrow or closed, since the structure was relaxed without one, which can move the bonds that set it.", "The undoped crystal's own electrons and holes change the coefficient by 10 μV/K or more up to 10²¹ per cm³ at 300 K, up to 10²¹ at 600 K and up to 10²¹ at 900 K, and the second set's often at heavier doping and lower temperature too. Those values, of which some even have their sign reversed, hang on the overlap, and on giving electrons and holes the same relaxation time.", "The undoped values hang on the overlap, and the coefficient above all on the assumption that electrons and holes have the same relaxation time.", "No doping that was calculated gives the coefficient the carriers' own sign, so they have no power factor."]}, "run_times": {"this_property": ["r²SCAN+SOC single point with band energies, 10 runs (12 atoms, 240 k-points): from 14 s (bands at 37 k-points) to 29 s (bands at 132 k-points) on 16 vCPUs (AMD EPYC), summing to 3.6 min.", "Gaussian-process model of a hybrid's correction to the bands, 5 runs: 1 to 2 s each on 4 vCPUs (AMD EPYC), summing to 8 s.", "HSE06+SOC single point with band energies, 4 runs (12 atoms, 45 k-points, light settings): from 63 s to 88 s (both of those: bands at 12 k-points) on 16 vCPUs (AMD EPYC), summing to 5.0 min.", "BoltzTraP2, band interpolation and Boltzmann transport (12 atoms, 18 bands, 784 irreducible k-points): 35 s on 4 vCPUs (AMD EPYC).", "BoltzTraP2, band interpolation and search for valleys (12 atoms, 18 bands, 784 irreducible k-points): 28 s on 4 vCPUs (AMD EPYC).", "Together these used 2.4 vCPU-hours."]}}